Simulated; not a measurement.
{"formula": "Ca2PtN2", "space_group": "I4/mmm", "property": "lattice thermal conductivity", "of": {"temperature_K": 300}, "method": {"name": "the phonons' Boltzmann equation with three-phonon, four-phonon and isotope scattering but none by electrons or spins, and wave-like tunnelling between branches, on forces from r²SCAN", "program": "The DFT code, phono3py 4.13 and FourPhonon 1.3, with our own scripts for the force constants", "known_error": "In our test of r²SCAN near 300 K on 44 crystals that are bonded in three dimensions, it lay typically 13% above single crystals' measured values and 50% above polycrystals', and one in ten was off by a factor of 2. None of those was a metal or a magnet, or held hydrogen."}, "notes": ["The crystal is taken as perfectly ordered, and any mixing of its elements on one kind of site, as in a solid solution, would usually lower the conductivity, and greatly if their masses differ widely.", "The conductivity is a mean over directions, for the perfect lattice as it is at 0 K, whether or not that survives to this temperature.", "The force constants were fitted to the forces in 62 randomly displaced supercells, without the long-range forces of Born charges, which need a gap.", "In r²SCAN the crystal has no gap, or one of under 0.1 eV. Heat that electrons carry, which is most of a good metal's, is left out, and so is their scattering of phonons. In our test, InAs, InSb and black phosphorus, whose calculated gaps are under 0.1 eV, came within 13% of their measured conductivities. Cu, TiC and θ-TaN came within 15% of the lattice's part in published calculations that have that scattering, but W was 4 times as high. Al was about 2 to 3.5 times as high as published even without it. TiN, HfN, TaC and NbC, which were checked for their high values, were 4 to 9 times as high as published lattice parts.", "The strongest bonds set the cubic forces' share, which says little of a loosely held atom.", "The carriers' medians are weighted by the heat that each mode carries, and that of the free path needn't be the product of the other two. These medians follow whichever modes still carry the heat, so more scattering can raise them.", "Branches are counted from the lowest at each wavevector.", "The phonons' mesh has 2,890 wavevectors, and a listed mode's share of the heat is that of all its equivalent wavevectors together. The modes nearest Γ also stand for the longer waves that the mesh misses, so their shares, and those of the lowest frequencies, depend on the mesh.", "Tunnelling between branches is in the conductivity, and is left out of the shares of the heat and of the medians.", "The grains' walls are taken to scatter every phonon. The values by axis within one grain include tunnelling.", "The heat capacity and the diffusivity too are the vibrations' alone.", "The supercells' electrons are smeared by 0.2 eV, which weakens any anomaly that comes from the Fermi surface.", "Wavevectors q are in the reciprocal axes of the conventional cell.", "The values leave out spin–orbit coupling.", "The remaining notes are on the crystal's structure and ground state.", "The magnetic orders were compared without spin–orbit coupling, which is strong on Pt, and can change which is lowest.", "r²SCAN can choose the wrong magnetic order, or give one to a crystal that really has none."], "caution": "Some of these results are doubtful; see the notes after them.", "structure": {"cell": {"a": 3.59, "c": 12.476}, "sites": [["Ca", "4e", 0, 0, 0.3474], ["Pt", "2a", 0, 0, 0], ["N", "4e", 0, 0, 0.1533]], "relaxed_in": "r²SCAN", "starting_structure": "a calculated one, made by putting other elements into a structure from the Materials Project or the Crystallography Open Database and relaxing it with the learned potential PET-OMat"}, "values": {"conductivity_W_per_m_K": 9.7, "conductivity_by_axis_W_per_m_K": {"a": 8.7, "b": 8.7, "c": 12}, "isotopically_pure_conductivity_W_per_m_K": 9.8, "conductivity_in_100_nm_grains_W_per_m_K": 5.5, "conductivity_by_axis_within_one_100_nm_grain_W_per_m_K": {"a": 5.1, "b": 5.1, "c": 6.4}, "frequency_below_which_heat_is_carried_in_100_nm_grains_cm-1": {"50%": 80, "90%": 226}, "percent_of_heat_by_the_lowest_three_branches_in_100_nm_grains": 64, "lattice_thermal_diffusivity_mm2_per_s": 4.5, "isochoric_heat_capacity_MJ_per_m3_K": 2.17, "heat_carriers": {"median_free_path_nm": 59, "median_speed_km_per_s": 2.6, "median_lifetime_ps": 24, "percent_of_heat_capacity_that_carries_half_the_heat": 1.1}, "frequency_below_which_heat_is_carried_cm-1": {"50%": 60, "90%": 193}, "percent_of_heat_by_frequency_cm-1": {"0 to 25": 14, "25 to 50": 28, "50 to 75": 21, "75 to 100": 13, "100 to 125": 3, "125 to 150": 4, "150 to 175": 3, "175 to 200": 4, "200 to 225": 3, "225 to 250": 2, "over 250": 4}, "percent_of_heat_by_branch": {"1": 31, "2": 18, "3": 29, "4": 6, "5": 4, "6": 2, "7 to 15": 10}, "modes_that_carry_the_most_heat": [{"branch": 3, "at": "q = (1/17, 0, 0)", "equivalent_wavevectors": 4, "frequency_cm-1": 26, "speed_km_per_s": 4.5, "lifetime_ps": 180, "percent_of_heat": 5.2}, {"branch": 3, "at": "q = (1/17, 0, 1/5)", "equivalent_wavevectors": 8, "frequency_cm-1": 41, "speed_km_per_s": 5.6, "lifetime_ps": 49, "percent_of_heat": 3.7}, {"branch": 1, "at": "q = (1/17, 0, 0)", "equivalent_wavevectors": 4, "frequency_cm-1": 15, "speed_km_per_s": 2.7, "lifetime_ps": 340, "percent_of_heat": 3.5}, {"branch": 1, "at": "q = (1/17, 1/17, 0)", "equivalent_wavevectors": 4, "frequency_cm-1": 20, "speed_km_per_s": 2.5, "lifetime_ps": 420, "percent_of_heat": 3.1}, {"branch": 1, "at": "q = (1/17, 1/17, 1/5)", "equivalent_wavevectors": 8, "frequency_cm-1": 25, "speed_km_per_s": 2.6, "lifetime_ps": 160, "percent_of_heat": 2.3}, {"branch": 1, "at": "q = (0, 0, 1/5)", "equivalent_wavevectors": 2, "frequency_cm-1": 15, "speed_km_per_s": 2.8, "lifetime_ps": 340, "percent_of_heat": 1.8}, {"branch": 2, "at": "q = (0, 0, 1/5)", "equivalent_wavevectors": 2, "frequency_cm-1": 15, "speed_km_per_s": 2.8, "lifetime_ps": 340, "percent_of_heat": 1.8}, {"branch": 3, "at": "q = (1/17, 1/17, 1/5)", "equivalent_wavevectors": 8, "frequency_cm-1": 47, "speed_km_per_s": 4.8, "lifetime_ps": 32, "percent_of_heat": 1.6}], "heat_capacity_weighted_anharmonic_linewidth_percent_of_frequency": 1.2, "cubic_forces_at_classical_thermal_displacements_percent_of_harmonic": 20, "four_phonon_percent_of_heat_carrying_phonons_scattering": 5, "tunnelling_percent_of_conductivity": 1}, "ground_state": {"method": "r²SCAN", "program": "dft", "energy_above_hull_meV_per_atom": 0, "magnetic_order": "antiferromagnetic"}, "notes_on_the_results": {"notes": ["The forces are those of the antiferromagnetic state that was calculated, at 0 K. Its spins then have less symmetry than the crystal, so the fit averages the force constants over their domains, and misses the harmonic forces by 1.9%. Heat that the spins carry is left out, and so is their scattering of phonons. That scattering would lower the lattice's part, above all where the spins are disordered.", "The conductivity would be 6% higher without four-phonon scattering, and 2% lower in the relaxation-time approximation.", "Our own correction for the longest sound waves, which phono3py's mesh samples poorly, gives 11% of the conductivity.", "By the fitted force constants, the lowest optical mode at Γ is 151 cm⁻¹, moving the atoms mostly perpendicular to c, with 62% of its kinetic energy on Ca and 34% on Pt; and the lowest mode of the waves that double the cell, at the zone-boundary point q = (0, 0, 1), is 63 cm⁻¹, moving the atoms mostly perpendicular to c, with 88% of its kinetic energy on Pt. A mode can be low because its atoms are heavy, so these shares needn't show which atom is held most loosely.", "A separate calculation of its harmonic spectrum, by frozen waves, found no imaginary mode at its own wavevectors.", "The remaining notes are on the crystal's structure and ground state.", "Calculated moments can open a gap as narrow as this crystal's in one that is really a metal, as r²SCAN's do in TaSe₂, though a real gap may also be wider."]}, "run_times": {"this_property": ["Drawing of randomly displaced supercells: 1 s on 4 vCPUs (AMD EPYC).", "r²SCAN single point, 66 runs (spin-polarised): from 16 s (30 atoms, 36 k-points) to 1.8 min (50 atoms, 60 k-points) on 16 vCPUs (AMD EPYC), summing to 49 min.", "phono3py and FourPhonon, phonon Boltzmann transport with three-phonon scattering and randomly sampled four-phonon processes, after a fit of force constants to given forces (5 atoms, 2,890 three-phonon q-points): 2.0 min on 16 vCPUs (Intel Xeon).", "Together these used 14 vCPU-hours."]}}